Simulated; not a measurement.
{"formula": "Cd3ZnTe4", "space_group": "I-42m", "property": "self-trapping of a carrier as a small polaron", "of": {"carrier": "electron"}, "method": {"name": "r²SCAN+rVV10 supercell at one k-point, searched from several distortions in PBEsol, with the carrier's self-interaction avoided by taking its energy from an orbital of the distorted, neutral cell and its forces from a run with a twentieth of it", "program": "VASP 6.6.1, with our DFT code for the permittivities", "known_error": "In 34 cases in oxides and halides, of which only three were free holes, it agreed with measurement on whether a carrier traps itself."}, "notes": ["A starting distortion around a single atom was calculated for Cd and Zn, and for no other element.", "The values leave out spin–orbit coupling.", "The remaining notes are on the crystal's structure and ground state.", "The gap in r²SCAN+rVV10 is typically 20 to 30% too narrow, by our tests.", "With spin–orbit coupling a gap in r²SCAN+rVV10 is usually too narrow, so it needn't be nearer the real one than the gap without."], "values": {"trapping_energy_eV": 0.0}, "structure": {"cell": {"a": 6.409, "c": 12.79}, "sites": [["Cd", "2a", 0, 0, 0], ["Cd", "4d", 0, 0.5, 0.25], ["Zn", "2b", 0, 0, 0.5], ["Te", "8i", 0.2377, 0.2377, 0.3803]], "relaxed_in": "r²SCAN+rVV10", "starting_structure": "a calculated one from the Alexandria database"}, "ground_state": {"method": "r²SCAN+rVV10", "program": "our DFT code", "energy_above_hull_meV_per_atom": 4, "magnetic_order": "none"}, "notes_on_the_results": {"notes": ["The supercell has 48 atoms, and its images lie 12.0 Å apart. In that cell, at one mean-value k-point, away from Γ, VASP relaxed three starting distortions with PBEsol, in which none bound the electron, and then the likeliest of them with r²SCAN+rVV10. In r²SCAN+rVV10, at that k-point, the undistorted cell's lowest empty orbital is 53% on Te, 33% on Cd and 14% on Zn, counting only what lies within spheres about the atoms, which would miss much of it if it is s-like.", "No self-trapped electron was found. From the likeliest starting structure it spread too far to count as localised in both functionals, even when the forces that it exerts on the atoms were artificially increased. So the trapping energy is given as 0. A large polaron, wider than the cell, isn't ruled out."]}, "run_times": {"this_property": ["Our DFT code, r²SCAN single point, 2 runs (8 atoms): 5 s (32 k-points) and 12 s (147 k-points) on 4 vCPUs (Intel Xeon).", "Our DFT code, r²SCAN single point with band energies, 2 runs (8 atoms, 32 k-points): 6 s (bands at 3 k-points) and 19 s (bands at 39 k-points) on 4 vCPUs.", "Our DFT code, r²SCAN DFPT Γ-point phonons, permittivity and Born charges with their ground state (8 atoms, 5×5×5 k-mesh, 7×7×7 k-mesh for the density and further k-points of its own for the field's response): 4.1 min on 4 vCPUs (Intel Xeon 6975P-C).", "pydefect, finite-size charge corrections: 3 s on 4 vCPUs (AMD EPYC)."]}}